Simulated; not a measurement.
{"what": "Modifying a surface, as before an etch: added H, on bare Al(100)", "coverage": "4 H atoms in the cell, which is 3.1 per nm², or 1/4 for each (1×1) cell of the unreconstructed face", "series": "The coverage changes, through 1, 4, 8, 12, 16, 24 and 32 in the cell.", "method": "Plane-wave PAW DFT in our DFT code, with a smooth cutoff centred on 570 eV, a Γ-centred 3×3 mesh, a dipole correction, and Gaussian smearing of 0.2 eV, extrapolated to zero. Slabs and gases were relaxed in r²SCAN+rVV10. RPBE and rev-vdW-DF2 are single points on the r²SCAN+rVV10 structures and lattice, and of those only rev-vdW-DF2 has dispersion. The cell keeps the untreated lattice, so a modified layer can be strained. Energies have no zero-point, thermal or spin–orbit terms, and none is a barrier. Each slab's energy had a search for lower electronic states, spin-polarised ones included. Each gas is the lowest of a few shapes, in each functional's own lowest spin, which needn't be the measured ground state.", "starting_surface": "Al₈₀, over 127.3 Å². The slab was cut from the bulk crystal, with 5 atomic layers. The lowest 2 are held at the bulk's places.", "search": "Basin hopping with short anneals, on the learned potentials PET-MAD-XS and PET-MAD-S (1.6), which have no spin, tried 12,368 structures, with the added atoms on the surface, in its bonds and beneath it. The lowest structures with other added elements were also tried here, first on a learned potential. The surface's own atoms could move, but none was added or lost. A structure didn't count if a molecule had come off (but for a hydride that hydrogen bonds hold), if two like added atoms had bonded, if one lay among the held atoms, or if it stood over 6 Å above the starting top. DFT calculated 16 of them and relaxed 13, with PET-MAD-S choosing the optimiser's steps. DFT ranked them without spin, apart from the few that had a search for lower states. The lowest in this cell needn't be the real surface's form, nor one that it can reach.", "known_errors": "This kind's check against measurements passed for structures, and missed for energies and levels. In r²SCAN+rVV10, 25 bond lengths of adatoms on metals, Si and Ge were off by a mean 1.3% (0.03 Å), and the commonest site was right in all 30 layers, though for I on Ni(100) the lowest structure was a rebuilt one, and not the measured overlayer. It overbound H, O, Cl and I on metals by a mean 12% of the bond to the free atom (0.41 eV in 14 cases, against a mark of 8%), and by 28% in the four with a halogen. On those 14, rev-vdW-DF2 erred by 12% and RPBE by 5%. They take the lowest calculated coverage, which can be below the measured one. In r²SCAN+rVV10, eight changes of a work function, ionisation energy or electron affinity were off by a mean 38% (0.51 eV, against a mark of 25%), and 11 of 12 measured signs were right. The largest error was 87% (2.6 eV), for O on diamond, where the search found a rebuilt layer that the real surface needn't have. Against nine measured enthalpies of reactions among main-group gases, the bare electronic energies were off by a mean 2% (0.16 eV) in r²SCAN+rVV10, 8% in RPBE, 5% in rev-vdW-DF2 and 2% in HSE06. Against four of tungsten's fluorides, which also lack spin–orbit coupling, r²SCAN+rVV10 overbound by a mean 7% (0.9 eV). Removal energies haven't been checked against measurements, and aren't etch rates. They can jump by several eV between coverages, with how well the hole heals. Of about 1,600 whose remaining atoms another calculation also reached, a fifth were over 10% lower with the rest in its lowest known form. RPBE's removal energies can be far below the others'. In one test each on Si, TiN and HfO₂, relaxing the slabs in RPBE at its own volume raised them by 1, 5 and 19% (up to 0.65 eV), which closed under a fifth of that difference. A second search, twice as hard and from another seed, ended over 0.05 eV a cell above or below the first in 3 of 78 plain overlayers, and in 33 of 76 rebuilt layers. Those 33 differed by a median 3% of the mean reaction energy (0.04 eV), and four by over 10%. On the same structures and one k-point, VASP differed from our DFT code by a mean 0.7% in both 173 reaction energies (0.01 eV) and 100 removal energies (0.03 eV).", "lowest_structure_in_r²SCAN+rVV10": "The added atoms lie on the surface, and break none of its back bonds.", "reaction_energies_eV (negative is downhill)": [{"reaction": "1/2 H₂(g) → H(surface)", "mean_from_the_starting_surface": {"r²SCAN+rVV10": -0.02, "RPBE": 0.16, "rev-vdW-DF2": 0.04}, "methods_on_its_sign": "too near zero to tell", "mean_from_1_to_4_in_the_cell": {"r²SCAN+rVV10": -0.04, "RPBE": 0.14, "rev-vdW-DF2": 0.02}}, {"reaction": "H(g) → H(surface)", "mean_from_the_starting_surface": {"r²SCAN+rVV10": -2.36, "RPBE": -2.13, "rev-vdW-DF2": -2.39}, "methods_on_its_sign": "they agree"}], "taking_off_an_atom": {"about": "The energy to take one atom of the surface into the gas, alone or with ligands from within 5 Å. PET-MAD-S ranked up to 12 unlike atoms that have enough within that reach, mostly with only their own and the nearest others, and DFT relaxed what the easiest of those left behind. That had no further search, so each value is an upper bound on its reaction's energy in this cell. A lone atom was taken from a modified site. Bonds and moves are net changes, since a like atom can drop into the hole. Only these products were tried.", "from_this_surface": [{"leaves_as": "Al(g)", "its_unpaired_electrons_in_r²SCAN+rVV10": 1, "energy_eV": {"r²SCAN+rVV10": 4.44, "RPBE": 3.71, "rev-vdW-DF2": 3.88}, "methods_on_the_sign": "they agree", "bonds_cut": {"Al–Al": 8, "Al–H": 1}, "atoms_tried": 2, "largest_move_of_the_rest_Å": 0.22}, {"leaves_as": "AlH₃(g)", "its_unpaired_electrons_in_r²SCAN+rVV10": 0, "energy_eV": {"r²SCAN+rVV10": 2.12, "RPBE": 1.25, "rev-vdW-DF2": 1.67}, "methods_on_the_sign": "they agree", "bonds_cut": {"Al–Al": 8, "Al–H": 5}, "its_ligands": "It had 1 of its 3 ligands, and took 2 from other atoms.", "atoms_tried": 2, "largest_move_of_the_rest_Å": 0.3}], "from_the_starting_surface": [{"leaves_as": "Al(g)", "its_unpaired_electrons_in_r²SCAN+rVV10": 1, "energy_eV": {"r²SCAN+rVV10": 4.15, "RPBE": 3.53, "rev-vdW-DF2": 3.69}, "methods_on_the_sign": "they agree", "bonds_cut": {"Al–Al": 8}, "atoms_tried": 1, "largest_move_of_the_rest_Å": 0.09}]}, "the_modified_layer": {"about": "All in r²SCAN+rVV10, as means over each group. For the surface's own atoms, two numbers are the values before and after the modification. Bonds are judged by distance. A back bond joins two of the starting surface's atoms, other than H and terminal groups, and counts as broken once it's 25% longer or another atom has gone into it. ICOHP (more negative for a stronger covalent bond, and not a bond energy) and the bond order ICOBI come from our DFT code's own, still provisional projection, and compare only between bonds of the same elements. Bader's charges are left out where their basins are in doubt. Löwdin's depend on the projection, and show only trends.", "added_atoms": [{"atoms": "4 H, bonded to 2 Al", "height_over_those_Å": 0.99, "Bader_charge_e": -0.85, "Löwdin_charge_e": -0.13, "H–Al": {"length_Å": 1.754, "range_Å": [1.71, 1.8], "ICOHP_eV": -3.14, "ICOBI": 0.4}}], "lowest_and_highest_added_atom_over_the_starting_top_Å": [1.08, 1.08], "mean_distance_to_the_nearest_like_added_atom_Å": {"H": 2.24}, "the_surface's_atoms": [{"atoms": "4 Al, bonded to 1 H of the added atoms", "rise_Å": -0.04, "Bader_charge_e": [0.0, 0.48], "change_of_Löwdin_charge_e": 0.09, "back_bonds_an_atom": {"before": 8.0, "kept": 8.0}, "kept_back_bonds": {"to": "Al", "length_Å": [2.839, 2.841], "ICOHP_eV": [-2.06, -1.91], "ICOBI": [0.32, 0.287]}}, {"atoms": "1 Al, bonded to 4 H of the added atoms", "rise_Å": 0.23, "Bader_charge_e": [0.0, 1.65], "change_of_Löwdin_charge_e": 0.44, "back_bonds_an_atom": {"before": 8.0, "kept": 8.0}, "kept_back_bonds": {"to": "Al", "length_Å": [2.84, 2.943], "ICOHP_eV": [-2.06, -1.21], "ICOBI": [0.32, 0.186]}}], "broken_back_bonds_in_the_cell": 0}, "levels_eV": {"work_function_before_and_after": {"r²SCAN+rVV10": [4.42, 4.36], "RPBE": [4.24, 4.19], "rev-vdW-DF2": [4.44, 4.4]}, "its_change": {"r²SCAN+rVV10": -0.06, "RPBE": -0.05, "rev-vdW-DF2": -0.04}}, "other_structures": {"others_that_r²SCAN+rVV10_relaxed_to_within_0.01_to_0.2_eV_a_cell": 9, "some_with_other_sites_or_bonds (which needn't be the next lowest)": [{"r²SCAN+rVV10_energy_above_this_one_eV_a_cell": 0.29, "added_atoms": "3 H bonded to 2 Al; 1 H bonded to 1 Al. Broken bonds of the surface's own: 8. New ones: 4."}]}, "structure": {"about": "Relaxed in r²SCAN+rVV10, in Cartesian Å, and without its 48 deepest atoms.", "cell": [[11.281, 0.0, 0.0], [0.0, 11.281, 0.0], [0.0, 0.0, 27.0]], "added": ["H 2.65 7.05 11.14", "H 4.23 5.47 11.14", "H 4.23 8.63 11.14", "H 5.81 7.05 11.14"], "others": ["Al 4.23 7.05 10.28", "Al 4.23 1.41 10.06", "Al 9.87 7.05 10.06", "Al 9.87 1.41 10.04", "Al 7.05 1.41 10.04", "Al 9.87 9.87 10.04", "Al 9.87 4.23 10.04", "Al 1.41 1.41 10.04", "Al 7.10 7.05 10.02", "Al 1.36 7.05 10.02", "Al 4.23 9.92 10.02", "Al 4.23 4.18 10.02", "Al 1.36 4.18 10.01", "Al 7.10 9.92 10.01", "Al 7.10 4.18 10.01", "Al 1.36 9.92 10.01", "Al 5.64 5.64 8.04", "Al 5.64 8.46 8.04", "Al 2.82 8.46 8.04", "Al 2.82 5.64 8.04", "Al 8.47 2.82 7.99", "Al 11.28 2.82 7.99", "Al 8.47 0.00 7.99", "Al 11.28 0.00 7.99", "Al 5.65 2.80 7.99", "Al 11.26 5.63 7.98", "Al 8.48 8.47 7.98", "Al 2.81 0.02 7.98", "Al 5.65 0.02 7.98", "Al 11.26 8.47 7.98", "Al 2.81 2.80 7.98", "Al 8.48 5.63 7.98"]}, "run_times": ["r²SCAN+rVV10 relaxation of the starting surface in our DFT code, with other functionals' single points (80 atoms): 483 s on 16 vCPUs (AMD EPYC).", "r²SCAN+rVV10 relaxations of a gas in our DFT code, with other functionals' single points, 4 runs (1 to 4 atoms): 29 to 1,029 s each on 8 vCPUs (AMD EPYC).", "relaxations with the treatment undone, on the learned potential PET-MAD-S (1.6): 37 s on 32 vCPUs (AMD EPYC 9755).", "r²SCAN+rVV10 relaxations of the surfaces that products leave behind, in our DFT code, with other functionals' single points, 2 runs (79 to 83 atoms): 446 to 884 s each on 32 vCPUs (Intel Xeon).", "basin hopping on the learned potentials PET-MAD-XS and PET-MAD-S (1.6), 2 runs (84 atoms): 940 to 980 s each on 16 vCPUs (AMD EPYC).", "r²SCAN+rVV10 relaxations of a coverage's candidates in our DFT code, with other functionals' single points (84 atoms): 1,042 s on 32 vCPUs (AMD EPYC).", "relaxations with a learned potential, and not DFT (84 atoms): 1 s on one shared H100."]}